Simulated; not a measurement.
{"formula": "CdInBr2F", "space_group": "P2_1/m", "property": "Bader charges", "method": {"name": "r²SCAN+rVV10, with Bader's analysis of the density", "program": "our DFT code", "known_error": "In our tests on over 100 crystals, our DFT code's and VASP's mean charges of an element differed by 0.01 e in the median, and by about 0.3 e at most, in perchlorates, where our DFT code's match a calculation with all the electrons."}, "notes": ["A Bader charge is not an oxidation state: in a salt it's usually smaller, and in an alloy it also counts how the atoms share the space.", "Our own script averages the atoms' charges, and gives any maximum of the density on a bond between two like atoms of a non-metal or metalloid to those atoms.", "The remaining notes are on the crystal's structure and ground state.", "The gap of a halide in r²SCAN+rVV10 is typically 25 to 35% too narrow, by our tests."], "caution": "The crystal's structure or ground state is in some doubt; see the notes after the results.", "values": {"mean_charges_e": {"Cd": 1.14, "In": 0.85, "Br": -0.58, "F": -0.83}, "mean_basin_volumes_Å3": {"Cd": 16.4, "In": 32.6, "Br": 35.4, "F": 14.2}}, "structure": {"cell": {"a": 8.205, "b": 3.949, "c": 9.015, "beta": 110.97}, "sites": [["Cd", "2e", 0.1429, 0.25, 0.1938], ["In", "2e", 0.3949, 0.25, 0.6395], ["Br", "2e", 0.7845, 0.25, -0.0081], ["Br", "2e", 0.9172, 0.25, 0.6271], ["F", "2e", 0.4196, 0.25, 0.3789]], "relaxed_in": "r²SCAN+rVV10", "starting_structure": "a calculated one from the Alexandria database"}, "ground_state": {"method": "r²SCAN+rVV10", "program": "our DFT code", "energy_above_hull_meV_per_atom": 42, "magnetic_order": "none"}, "notes_on_the_results": {"notes": ["The remaining notes are on the crystal's structure and ground state.", "The crystal's relaxation moved far from the starting structure."]}, "run_times": {"this_property": ["Our DFT code, r²SCAN+rVV10 single point with Bader charges (10 atoms, 144 k-points): 12 s on 16 vCPUs (Intel Xeon)."]}}